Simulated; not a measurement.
{"formula": "Sc2FeCuC", "space_group": "P4/mmm", "property": "magnetocrystalline anisotropy and orbital moments", "method": {"name": "r²SCAN with spin–orbit coupling, in the projected form, by second variation, summed by tetrahedra", "program": "dft", "known_error": "On 20 ferromagnetic metals in our tests, given their measured structures and orders, it had the measured easy direction for 16 and the anisotropy constant within a factor of two for 10, but another order can reverse its sign. r²SCAN has no unique form for spins that can tilt. On 60 random magnets with small cells, in the DFT code but with smearing, older PAW data and coarser k-meshes, the spin–orbit part in its multicollinear form, which we trust less, differed from the projected form's by a median of 21%, and had the other sign for 6. In the projected form, second variation came within 10% of self-consistent runs for 56 of the 58 of those that had both."}, "notes": ["In the calculated order, spins are opposed in all of the Fe–Fe pairs at 3.65 Å and in none at 4.53 Å. The real crystal's pattern can be another.", "The anisotropy is for 0 K, and includes the dipolar energy. We haven't tested the orbital moments against measurements.", "The remaining notes are on the crystal's structure and ground state.", "r²SCAN puts the magnetic metals Cr, Fe and Co too low in energy beside many of their compounds, so one that has been made can seem unstable, most of all where that element is among its competing phases.", "r²SCAN can give a metal moments that are too large, or that the real one lacks, and can choose the wrong order."], "values": {"anisotropy_constant_MJ_per_m3": -0.11, "anisotropy_energy_meV_per_magnetic_atom": -0.053, "easy_plane_at_right_angles_to": "c", "direction_is_clear_of_the_k_point_error": true, "orbital_moments_μB": {"spins along c": {"Fe": 0.048, "Cu": -0.003}, "spins along a": {"Fe": 0.025, "Cu": -0.001}}}, "structure": {"cell": {"a": 4.535, "c": 3.65}, "sites": [["Sc", "2e", 0, 0.5, 0.5], ["Fe", "1a", 0, 0, 0], ["Cu", "1c", 0.5, 0.5, 0], ["C", "1b", 0, 0, 0.5]], "relaxed_in": "r²SCAN", "starting_structure": "a calculated one from the Alexandria database"}, "ground_state": {"method": "r²SCAN", "program": "dft", "energy_above_hull_meV_per_atom": 78, "magnetic_order": "antiferromagnetic"}, "notes_on_the_results": {"notes": ["Spin–orbit coupling is added to the collinear state by second variation. In r²SCAN the spin moments within atomic spheres are Fe ±1.84 μB.", "The spins lie in the plane at right angles to c. Along c they cost 0.053 meV per magnetic atom more, so K = −0.114 MJ/m³, to within about 0.004 from the k-points and how they are summed.", "In meV per magnetic atom, the energy along a less that along c is made of −0.040 from spin–orbit coupling in second variation with smearing, +0.000 from removing the smearing and −0.013 from the dipolar fields between the atoms (without a sample's shape). Half the change in each element's spin–orbit energy is Sc −0.001, Fe +0.009, Cu −0.050, C −0.001. That splits what two elements cause together equally between them, and would add up to the first part if second order were exact.", "Orbital moments are means over a site's atoms, projected on orthogonalised (Löwdin) atomic orbitals, in second variation, and positive where parallel to the atom's spin.", "The dipolar part is summed over the spin density of the run without spin–orbit coupling. It leaves out each atom's field on itself, taking an atom to be all the points that lie nearest to it. With touching spheres as the atoms, it would be −0.022 meV per magnetic atom, in place of −0.013.", "In its projected form, r²SCAN sees the spin density only along the direction that is being tested, so a tilt of the spins away from that direction has no exchange field.", "The finest k-mesh has 2,048 points. The directions' energies are summed on it by tetrahedra, which have no smearing but converge more slowly with the k-mesh. The density, the spin and orbital moments and the elements' shares have a Gaussian smearing of 0.1 eV. The PAW data and the cutoff, of 561 eV, are the defaults of the DFT code."]}, "run_times": {"this_property": ["r²SCAN single point (10 atoms, 256 k-points, spin-polarised): 26 s on 4 vCPUs (Intel Xeon).", "NumPy and SciPy, dipolar sum over the spin density: 10 s on 4 vCPUs (Intel Xeon).", "r²SCAN single point with force-theorem magnetic anisotropy, continued from the converged state (10 atoms, 256 k-points, 2,048-point k-mesh for the non-self-consistent bands, spin-polarised): 3.8 min on 4 vCPUs (Intel Xeon).", "Together these used 18 vCPU-minutes."]}}